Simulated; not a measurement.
{"formula": "C10H8O4", "space_group": "P-1", "property": "spin–orbit splittings at the band edges", "method": {"name": "r²SCAN with spin–orbit coupling", "program": "dft", "known_error": "In our tests on 11 semiconductors with no atom heavier than tellurium, r²SCAN's split-off energies were typically 5% under the measured ones (in Carrier and Wei, arXiv:cond-mat/0403409), while its gaps are usually too narrow, and its spin splittings have had only one test against measurement (Sakano et al., arXiv:1205.3005)."}, "notes": ["The bands, and so the gap, were made self-consistent with spin–orbit coupling, with no atom moved.", "The crystal has an inversion, which with time reversal keeps every level twofold, so no band's spins are split.", "Coordinates of k are in the reciprocal axes of the conventional cell.", "The remaining notes are on the crystal's structure and ground state.", "In a crystal of molecules, the gap in r²SCAN+rVV10 was typically 35 to 45% narrower than by G₀W₀ in our tests."], "structure": {"cell": {"a": 6.603, "b": 7.027, "c": 9.458, "alpha": 68.36, "beta": 85.39, "gamma": 69.98}, "sites": [["C", "2i", 0.1115, 0.4576, 0.2271], ["C", "2i", 0.1929, 0.2178, 0.268], ["C", "2i", 0.1965, 0.1397, 0.5513], ["C", "2i", 0.2264, 0.0747, 0.4247], ["C", "2i", 0.2395, 0.1307, 0.1564], ["C", "2i", 0.2413, 0.9898, 0.6988], ["C", "2i", 0.2997, 0.8513, 0.4551], ["C", "2i", 0.3175, 0.7645, 0.7238], ["C", "2i", 0.3202, 0.9026, 0.191], ["C", "2i", 0.3421, 0.6975, 0.6012], ["H", "2i", 0.0574, 0.4871, 0.7451], ["H", "2i", 0.1241, 0.5429, 0.1063], ["H", "2i", 0.1413, 0.3109, 0.5348], ["H", "2i", 0.2008, 0.5069, 0.2916], ["H", "2i", 0.2235, 0.2331, 0.037], ["H", "2i", 0.2783, 0.9424, 0.9133], ["H", "2i", 0.3995, 0.5264, 0.6189], ["H", "2i", 0.4508, 0.4763, 0.8726], ["O", "2i", 0.2134, 0.0603, 0.8159], ["O", "2i", 0.3376, 0.7718, 0.3404], ["O", "2i", 0.3644, 0.6238, 0.8685], ["O", "2i", 0.3784, 0.8061, 0.1008]], "relaxed_in": "r²SCAN+rVV10", "starting_structure": "a measured one from the Crystallography Open Database"}, "values": {"r²SCAN_gap_without_the_coupling_eV": 2.02, "r²SCAN_gap_with_the_coupling_eV": 2.02, "valence_top_at": "zone-boundary point k = (0, 0, 0.5)", "conduction_bottom_at": "zone-boundary point k = (0, 0, 0.5)", "valence_spin_splitting_meV": 0, "valence_spin_splitting_coefficient_α_eV_Å": 0, "conduction_spin_splitting_meV": 0, "conduction_spin_splitting_coefficient_α_eV_Å": 0}, "ground_state": {"method": "r²SCAN+rVV10", "program": "dft", "energy_above_hull_meV_per_atom": 206, "magnetic_order": "none"}, "notes_on_the_results": {"notes": ["Without the coupling, neither edge is a threefold level that lies clear of the other bands, so no split-off energy is given.", "The remaining notes are on the crystal's structure and ground state.", "Its volume ends 6% smaller than in the measured structure from which it began. The calculation leaves out thermal and zero-point expansion."]}, "run_times": {"this_property": ["r²SCAN single point, 2 runs (44 atoms): 9 s (24 k-points) and 30 s (120 k-points) on 16 vCPUs (Intel Xeon).", "r²SCAN single point with band energies, 2 runs (44 atoms, 24 k-points): 8 s (bands at 7 k-points) and 26 s (bands at 118 k-points) on 16 vCPUs (Intel Xeon).", "r²SCAN+SOC single point with band energies (44 atoms, 24 k-points, with a search for the band edges over many further k-points): 32 s on 16 vCPUs (Intel Xeon).", "Together these used 28 vCPU-minutes."]}}